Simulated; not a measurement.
{"formula": "MgCo6Ge6", "space_group": "P6/mmm", "property": "shifts of the vibrations at Γ with pressure", "method": {"name": "harmonic modes at Γ, from force constants by perturbation theory in r²SCAN, in cells with 2% less and more volume, with the shape and atoms relaxed", "program": "The DFT code, with our own scripts for the modes and their slopes", "known_error": "In our only test on a metal, Sb, the slope was nearly twice the measured one, while in 14 insulators without moments, half of 62 measured slopes, all under 10 cm⁻¹ per GPa, were met within 0.4."}, "notes": ["A Grüneisen parameter is −d ln ν/d ln V, and a slope is that times the frequency over the bulk modulus, both at zero pressure and 0 K.", "A line whose frequency is imaginary or zero is given no shift.", "In our tests, two codes' Grüneisen parameters differed by up to 0.15 for lines above 170 cm⁻¹, and mostly by up to 0.4 for those from 90 to 150, and none under 90 was compared. For a line near 90 cm⁻¹ that pressure softens fast, they were −5.9 and −4.4.", "A negative frequency is an imaginary one.", "The k-points can move a metal's low modes far: in our tests a denser mesh raised one by half in one metal, and made a large imaginary one real in another.", "The remaining notes are on the crystal's structure and ground state.", "r²SCAN puts the magnetic metals Cr, Fe and Co too low in energy beside many of their compounds, so one that has been made can seem unstable, most of all where that element is among its competing phases."], "caution": "Some of these results are doubtful; see the notes after them.", "structure": {"cell": {"a": 5.017, "c": 7.622}, "sites": [["Mg", "1a", 0, 0, 0], ["Co", "6i", 0.5, 0, 0.2502], ["Ge", "2c", "1/3", "2/3", 0], ["Ge", "2d", "1/3", "2/3", 0.5], ["Ge", "2e", 0, 0, 0.3373]], "relaxed_in": "r²SCAN", "starting_structure": "a measured one from the Crystallography Open Database"}, "values": {"highest_mode_slope_cm-1_per_GPa": null, "highest_mode_gruneisen_parameter": null, "least_gruneisen_parameter_of_modes_from_50_cm-1": null, "modes": [{"frequency_cm-1": -94, "symmetry": "B2g", "allowed_in": "neither Raman nor infrared", "gruneisen_parameter": null, "slope_cm-1_per_GPa": null, "kinetic_energy_and_motion": "Co 100%"}, {"frequency_cm-1": -89, "symmetry": "B1u", "allowed_in": "neither Raman nor infrared", "gruneisen_parameter": null, "slope_cm-1_per_GPa": null, "kinetic_energy_and_motion": "Co 100%"}, {"frequency_cm-1": 86, "symmetry": "E1u", "allowed_in": "infrared", "gruneisen_parameter": null, "slope_cm-1_per_GPa": null, "kinetic_energy_and_motion": "Ge 56%, Mg 41%"}, {"frequency_cm-1": 108, "symmetry": "A2u", "allowed_in": "infrared", "gruneisen_parameter": null, "slope_cm-1_per_GPa": null, "kinetic_energy_and_motion": "Ge 70%, Mg 19%"}, {"frequency_cm-1": 112, "symmetry": "E1g", "allowed_in": "Raman", "gruneisen_parameter": null, "slope_cm-1_per_GPa": null, "kinetic_energy_and_motion": "Co 66%, Ge 34%"}, {"frequency_cm-1": 121, "symmetry": "E2g", "allowed_in": "Raman", "gruneisen_parameter": null, "slope_cm-1_per_GPa": null, "kinetic_energy_and_motion": "Ge 57%, Co 43%; stretches Ge–Ge"}, {"frequency_cm-1": 149, "symmetry": "E1g", "allowed_in": "Raman", "gruneisen_parameter": null, "slope_cm-1_per_GPa": null, "kinetic_energy_and_motion": "Ge 66%, Co 34%; stretches Co–Ge"}, {"frequency_cm-1": 157, "symmetry": "E1u", "allowed_in": "infrared", "gruneisen_parameter": null, "slope_cm-1_per_GPa": null, "kinetic_energy_and_motion": "Ge 49%, Co 47%; stretches Co–Ge"}, {"frequency_cm-1": 164, "symmetry": "E1u", "allowed_in": "infrared", "gruneisen_parameter": null, "slope_cm-1_per_GPa": null, "kinetic_energy_and_motion": "Ge 92%"}, {"frequency_cm-1": 165, "symmetry": "E2u", "allowed_in": "neither Raman nor infrared", "gruneisen_parameter": null, "slope_cm-1_per_GPa": null, "kinetic_energy_and_motion": "Co 100%; stretches Co–Ge"}, {"frequency_cm-1": 168, "symmetry": "B1g", "allowed_in": "neither Raman nor infrared", "gruneisen_parameter": null, "slope_cm-1_per_GPa": null, "kinetic_energy_and_motion": "Ge 79%, Co 21%"}, {"frequency_cm-1": 200, "symmetry": "E2g", "allowed_in": "Raman", "gruneisen_parameter": null, "slope_cm-1_per_GPa": null, "kinetic_energy_and_motion": "Ge 99%; stretches Ge–Ge"}, {"frequency_cm-1": 217, "symmetry": "E1u", "allowed_in": "infrared", "gruneisen_parameter": null, "slope_cm-1_per_GPa": null, "kinetic_energy_and_motion": "Mg 50%, Ge 43%"}, {"frequency_cm-1": 234, "symmetry": "A1g", "allowed_in": "Raman", "gruneisen_parameter": null, "slope_cm-1_per_GPa": null, "kinetic_energy_and_motion": "Co 90%; stretches Co–Ge"}, {"frequency_cm-1": 244, "symmetry": "E2g", "allowed_in": "Raman", "gruneisen_parameter": null, "slope_cm-1_per_GPa": null, "kinetic_energy_and_motion": "Co 56%, Ge 44%; stretches Co–Ge"}, {"frequency_cm-1": 253, "symmetry": "B1g", "allowed_in": "neither Raman nor infrared", "gruneisen_parameter": null, "slope_cm-1_per_GPa": null, "kinetic_energy_and_motion": "Ge 100%; stretches Co–Ge"}, {"frequency_cm-1": 269, "symmetry": "A2u", "allowed_in": "infrared", "gruneisen_parameter": null, "slope_cm-1_per_GPa": null, "kinetic_energy_and_motion": "Ge 96%; stretches Co–Ge"}, {"frequency_cm-1": 275, "symmetry": "E1g", "allowed_in": "Raman", "gruneisen_parameter": null, "slope_cm-1_per_GPa": null, "kinetic_energy_and_motion": "Co 100%"}, {"frequency_cm-1": 291, "symmetry": "E1u", "allowed_in": "infrared", "gruneisen_parameter": null, "slope_cm-1_per_GPa": null, "kinetic_energy_and_motion": "Co 94%"}, {"frequency_cm-1": 293, "symmetry": "A1g", "allowed_in": "Raman", "gruneisen_parameter": null, "slope_cm-1_per_GPa": null, "kinetic_energy_and_motion": "Ge 90%; stretches Ge–Ge"}, {"frequency_cm-1": 311, "symmetry": "A2u", "allowed_in": "infrared", "gruneisen_parameter": null, "slope_cm-1_per_GPa": null, "kinetic_energy_and_motion": "Ge 54%, Co 46%; stretches Co–Ge"}, {"frequency_cm-1": 343, "symmetry": "A2u", "allowed_in": "infrared", "gruneisen_parameter": null, "slope_cm-1_per_GPa": null, "kinetic_energy_and_motion": "Mg 73%, Ge 26%"}, {"frequency_cm-1": 344, "symmetry": "B2u", "allowed_in": "neither Raman nor infrared", "gruneisen_parameter": null, "slope_cm-1_per_GPa": null, "kinetic_energy_and_motion": "Co 100%"}, {"frequency_cm-1": 372, "symmetry": "B1g", "allowed_in": "neither Raman nor infrared", "gruneisen_parameter": null, "slope_cm-1_per_GPa": null, "kinetic_energy_and_motion": "Co 79%, Ge 21%; stretches Co–Ge"}], "bulk_modulus_GPa": 173, "percent_change_of_axes_for_1_percent_of_volume": {"a": 0.38, "c": 0.25}}, "ground_state": {"method": "r²SCAN", "program": "dft", "energy_above_hull_meV_per_atom": 50, "magnetic_order": "none"}, "notes_on_the_results": {"notes": ["If it's really a metal, free electrons largely hide the infrared lines.", "An imaginary frequency means that in r²SCAN the crystal would distort along that vibration. Moving the atoms along the vibration at 94i cm⁻¹ would lower the space group to P-31m.", "No shift counts as a value, since the structure is unstable as calculated.", "Its harmonic spectrum, by frozen waves, has a mode of 101i cm⁻¹ at A, so the crystal may distort at 0 K, and all of this is for the undistorted structure."]}, "run_times": {"this_property": ["r²SCAN relaxation in a fixed cell, 5 runs (13 atoms, 700 k-points): from 6 s (1 step) to 36 s (3 steps) on 16 vCPUs, summing to 1.8 min.", "r²SCAN DFPT Γ-point phonons with their ground state, 3 runs (13 atoms, 700 k-points): 64 to 68 min each on 16 vCPUs (Intel Xeon), summing to 3.3 h.", "Together these used 53 vCPU-hours."]}}